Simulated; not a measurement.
{"formula": "NaYbP2O7", "space_group": "P2_1/c", "property": "magnetic ground state among collinear orders", "method": {"name": "r²SCAN", "program": "dft", "known_error": "On compounds of Ce, Yb and the actinides in our tests, it told rightly whether a magnet has a net moment or is an antiferromagnet in 29 of 41, and gave moments to 30 of 43 that have no magnetic order. Its competing phases and elements may have used any of our builds. Put on one zero, their energies agreed within 0.13 meV per atom in nine of ten, but about one magnetic run in fifty ended in another state."}, "notes": ["The moments are spins alone, and a site's is that within a sphere whose radius is about 0.4 of its atom's shortest bond.", "The values with spin–orbit coupling rest on a further run, with no atom moved and the spins started along c. All the others leave it out.", "r²SCAN binds trivalent Yb too weakly, by about 0.6 eV for each Yb atom beyond its usual error, and divalent YbCl₂ by 0.4, in our tests against measurement. It also puts Yb's filled 4f levels too high, which narrows the gap of a compound of divalent Yb or closes it.", "Beside the open 4f shell of trivalent Ce, Eu or Yb, the gap in r²SCAN usually opens at the 4f levels, and was 4 to 8 times too narrow in our tests on five oxides.", "With spin–orbit coupling a gap in r²SCAN is usually too narrow, so it needn't be nearer the real one than the gap without."], "caution": "Some of these results are doubtful; see the notes after them.", "structure": {"cell": {"a": 9.04, "b": 5.336, "c": 13.922, "beta": 116.39}, "sites": [["Na", "4e", 0.0548, 0.225, 0.1939], ["Yb", "4e", 0.2456, 0.237, 0.9766], ["P", "4e", 0.188, 0.7177, 0.118], ["P", "4e", 0.3168, 0.7497, 0.8467], ["O", "4e", 0.0285, 0.7019, 0.621], ["O", "4e", 0.1893, 0.063, 0.5976], ["O", "4e", 0.2098, 0.5336, 0.8528], ["O", "4e", 0.2311, 0.6289, 0.543], ["O", "4e", 0.2297, 0.5016, 0.3397], ["O", "4e", 0.3314, 0.7208, 0.7362], ["O", "4e", 0.4912, 0.738, 0.9336]], "relaxed_in": "r²SCAN", "starting_structure": "a measured one from the Crystallography Open Database"}, "values": {"magnetic_order": "ferromagnetic", "kind_of_order_is_decided_in_this_method": false, "net_moment_μB_per_formula_unit": 1.0, "magnetisation_T": 0.077, "site_moments_μB": {"Yb": 0.95}, "with_spin_orbit": {"sizes_of_spin_moments_μB": {"Yb": 0.87}, "net_spin_moment_μB_per_formula_unit": 0.92}, "without_it_on_the_same_k_points": {"sizes_of_spin_moments_μB": {"Yb": 0.95}, "net_spin_moment_μB_per_formula_unit": 1.0}, "list_of_orders": [{"order": "spins opposed in all of the Yb–Yb pairs at 5.03 Å, all at 5.40 Å and none at 6.46 Å", "energy_meV_per_magnetic_atom": -0.1}, {"order": "spins opposed in all of the Yb–Yb pairs at 5.03 Å, all at 5.40 Å and all at 6.46 Å", "energy_meV_per_magnetic_atom": -0.1}, {"order": "spins opposed in half of the Yb–Yb pairs at 5.03 Å, half at 5.40 Å and half at 6.46 Å", "energy_meV_per_magnetic_atom": 0.0}, {"order": "spins opposed in all of the Yb–Yb pairs at 5.03 Å, none at 5.40 Å and none at 6.46 Å", "energy_meV_per_magnetic_atom": 0.0}, {"order": "parallel spins", "energy_meV_per_magnetic_atom": 0}]}, "ground_state": {"method": "r²SCAN", "program": "dft", "energy_above_hull_meV_per_atom": 4}, "notes_on_the_results": {"notes": ["By their coarse meshes of k-points, the list's energies can be several meV off.", "The lowest orders that were compared lie within 1 meV per magnetic atom of each other, so in this method the crystal would order only below about 10 K, if at all, unless other pairs of spins couple more strongly.", "The magnetic order is undecided, since the lowest states are too close to rank with confidence. One of them has opposed spins and no net moment, and the values are for another.", "No state is clearly lower than this one, of those found from 15 collinear starts. The list's distances and energies, per Yb, are from rougher runs with fewer k-points, on the structure relaxed from parallel spins. With the full k-points, and relaxed only where that promised a gain, the best other state lies 0.1 meV per Yb lower. That is so slight that parallel spins are shown by convention. The gap depends on the order: in r²SCAN and on the same k-points, another state, with opposed spins and no net moment, has a gap that is 0.06 eV wider. The list leaves out further states, from 0.0 up.", "The ground state's band edges weren't searched for again with spin–orbit coupling, so its gap with that may be too wide."]}}